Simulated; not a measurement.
{"formula": "SrCo4Zn8", "space_group": "I4/mmm", "property": "relaxed structure and formation energy", "method": {"name": "r²SCAN", "program": "dft", "known_error": "On magnetic metals in our tests, it missed measured formation enthalpies by 0.08 eV per atom and volumes by 2% on average. Its competing phases and elements may have used any of our builds. Put on one zero, their energies agreed within 0.13 meV per atom in nine of ten, but about one magnetic run in fifty ended in another state."}, "notes": ["A learned potential took the relaxation's first steps, and DFT finished it. No distortion of lower symmetry was looked for, except any that an order of spins or orbitals brings, so the crystal may be unstable against one.", "The hull is built from a list of measured and predicted phases of these elements, in the same method. Most of those were relaxed by a learned potential and then loosely by DFT, which in a few left the potential's cell as it was.", "In our tests the cohesive energies of 22 transition metals missed by 0.4 eV per atom on average, and a compound carries its elements' errors in proportion.", "The states at the Fermi level are averaged over about 0.1 eV.", "A label such as Zn1 counts that element's sites, in the structure's order.", "Our list of phases has no other structure of this formula, so none was compared.", "r²SCAN puts the magnetic metals Cr, Fe and Co too low in energy beside many of their compounds, so one that has been made can seem unstable, most of all where that element is among its competing phases. In our tests, the formation energies of CoSb, Co₂P, Zr₂Co, HfCo₂, FeGe, FeSi and Cr₃Si lay about 0.1 to 0.2 eV per atom above measured ones, but those of Pt's alloys with Cr or Fe (CrPt₃, FePt, FePt₃ and Fe₃Pt) lay about as far below.", "r²SCAN can give a metal moments that are too large, or that the real one lacks, and can choose the wrong order."], "caution": "Some of these results are doubtful; see the notes after them.", "structure": {"cell": {"a": 8.8, "c": 4.887}, "sites": [["Sr", "2a", 0, 0, 0], ["Co", "8f", 0.25, 0.25, 0.25], ["Zn", "8i", 0.3406, 0, 0], ["Zn", "8j", 0.2632, 0.5, 0]], "relaxed_in": "r²SCAN", "before_relaxation": {"source": "a guess, made by putting other elements into a known structure and scaling its cell", "space_group": "I4/mmm", "cell": {"a": 8.711, "c": 5.027}, "sites": [["Sr", "2a", 0, 0, 0], ["Co", "8f", 0.25, 0.25, 0.25], ["Zn", "8i", 0.336, 0, 0], ["Zn", "8j", 0.2719, 0.5, 0]]}}, "values": {"formation_energy_eV_per_atom": -0.084, "energy_above_hull_meV_per_atom": 79, "cohesive_energy_eV_per_atom": 2.58, "band_gap_eV": 0.0, "states_at_fermi_level_per_eV_per_atom": 0.32, "unenhanced_sommerfeld_coefficient_mJ_per_K2_per_mol_of_atoms": 0.76, "density_g_per_cm3": 7.43, "volume_Å3_per_atom": 14.55, "magnetic_order": "ferromagnetic", "kind_of_order_is_decided_in_this_method": false, "net_moment_μB_per_formula_unit": 5.53, "dimensions_of_bonding": 3, "is_polar": false, "nearest_neighbours_Å": {"Co–Co": 2.44, "Co–Zn": 2.52, "Zn–Zn": 2.61, "Sr–Zn": 3.0}, "neighbours": {"Sr": "12 Zn (4 at 3.00 and 8 at 3.21 Å) and 8 Co at 3.34 Å", "Co": "2 Co at 2.44 Å, 8 Zn (4 at 2.52 and 4 at 2.64 Å) and 2 Sr at 3.34 Å [icosahedron]", "Zn1": "9 Zn (5 at 2.61 to 2.81 and 4 at 3.15 Å), 4 Co at 2.64 Å and 1 Sr at 3.00 Å", "Zn2": "4 Co at 2.52 Å, 6 Zn (2 at 2.61, 2 at 2.71 and 2 at 2.95 Å) and 2 Sr at 3.21 Å [distorted icosahedron]"}, "lowest_mixture_of_other_formulas": [{"formula": "Sr4Zn51", "space_group": "R-3", "share_of_atoms": 0.409, "formation_energy_eV_per_atom": -0.219, "structure_is_from": "the Materials Project"}, {"formula": "Co", "share_of_atoms": 0.308}, {"formula": "SrZn5", "space_group": "Pnma", "share_of_atoms": 0.283, "formation_energy_eV_per_atom": -0.26, "structure_is_from": "the Materials Project"}], "energy_above_that_mixture_meV_per_atom": 79}, "notes_on_the_results": {"notes": ["The formation energy is relative to fcc Sr (ferromagnetic in r²SCAN, unlike the real metal; the moments lower that metal by about 8 meV per Sr atom), ferromagnetic fcc Co (lower in r²SCAN than its usual form) and hcp Zn.", "The magnetic order is undecided, since the lowest states are too close to rank with confidence."]}, "run_times": {"relaxation_and_ground_state": ["The learned potential PET-OMat, first guess at the structure, which DFT may not use (13 atoms): 10 s on 4 vCPUs (AMD EPYC).", "r²SCAN single point, 3 runs (13 atoms): from 14 s (45 k-points, spin-polarised) to 31 s (256 k-points, spin-polarised, light settings) on 4 vCPUs (Intel Xeon), summing to 63 s.", "r²SCAN single point, 13 runs (spin-polarised): from 10 s (26 atoms, 128 k-points, light settings) to 2.7 min (26 atoms, 320 k-points) on 16 vCPUs, summing to 8.8 min.", "r²SCAN relaxation, 6 runs (spin-polarised): from 14 s (13 atoms, 180 k-points, 5 steps) to 1.8 min (26 atoms, 108 k-points, 5 steps) on 16 vCPUs, summing to 4.6 min.", "r²SCAN single point (13 atoms, 256 k-points, spin-polarised, light settings): 5.1 min on 16 vCPUs (Intel Xeon).", "r²SCAN single point with band energies (13 atoms, 640 k-points, bands at 140 k-points, spin-polarised): 53 s on 16 vCPUs (Intel Xeon).", "Together these used 5.2 vCPU-hours."]}}